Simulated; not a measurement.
{"formula": "NiHfSnS3", "space_group": "Cmcm", "property": "Mössbauer parameters", "of": {"nucleus": "119Sn"}, "method": {"name": "r²SCAN+rVV10", "program": "dft", "known_error": "In our tests its isomer shifts missed 27 measured ones by 0.12 mm/s on average, and its splittings were typically a quarter off, and too large for tin(II)."}, "notes": ["The parameters are for atoms at rest. Velocities are for the γ ray of 23.87 keV. The splitting has the sign of eQVzz, for the excited level's tabulated quadrupole moment Q of −132 mb (Stone, IAEA, INDC(NDS)-0833, 2021).", "The isomer shift is against CaSnO₃ or SnO₂, from the density at the nucleus by a straight line that is fitted to the measured shifts of 27 sites. How well it ranks similar crystals hasn't been tested.", "Spin–orbit coupling is left out, which can move the gradients at and beside Hf and Sn. In our tests it moved some heavy elements' by next to nothing, and Bi's in Bi₂Se₃ by over half."], "caution": "The crystal's structure or ground state is in some doubt; see the notes after the results.", "values": {"sites": {"Sn": {"isomer_shift_mm_per_s": 3.52, "quadrupole_splitting_mm_per_s": -2.19, "Vzz_1e21_V_per_m2": 24.0, "asymmetry": 0.8, "Vzz_axis": "along c"}}}, "structure": {"cell": {"a": 3.604, "b": 13.356, "c": 9.694}, "sites": [["Ni", "4c", 0, 0.4327, 0.25], ["Hf", "4a", 0, 0, 0], ["Sn", "4c", 0, 0.784, 0.25], ["S", "4c", 0, 0.0501, 0.25], ["S", "8f", 0, 0.3668, 0.0359]], "relaxed_in": "r²SCAN+rVV10", "starting_structure": "a calculated one from the Alexandria database"}, "ground_state": {"method": "r²SCAN+rVV10", "program": "dft", "energy_above_hull_meV_per_atom": 101, "magnetic_order": "none"}, "notes_on_the_results": {"notes": ["By Löwdin's projections, Sn's valence shell holds 1.87 s and 1.81 p electrons, of which the p orbital along the axis of Vzz holds 0.44 electrons, and the two across it 0.68 each on average. These counts move charge from anions to cations, so they compare only between sites with like neighbours, and to about 0.03 electron. In our tests such counts followed large changes of a gradient, but not always those of about 10%. In a few test crystals an s electron was worth about +3.6 mm/s of shift, and a p electron −0.4.", "The remaining notes are on the crystal's structure and ground state.", "In r²SCAN+rVV10, a gap as narrow as this crystal's is often half the real one, or less."]}, "run_times": {"this_property": ["r²SCAN+rVV10 single point with electric field gradients (12 atoms, 160 k-points): 26 s on 4 vCPUs (AMD EPYC).", "r²SCAN+rVV10 single point (12 atoms, 160 k-points): 41 s on 4 vCPUs (AMD EPYC).", "Together these used 4.5 vCPU-minutes."]}}